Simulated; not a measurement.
{"series": "Core levels of the products of the adsorption of HfCl4 on bixbyite Y₂O₃(111)", "what_changes": "how the surface is ended", "about": "These values are gathered from the members' own records, and the series may have further members that aren't given here. A pair of members is compared in the methods that have both. The methods disagree on it if two put it in opposite orders, each by more than any stated margin, and it's otherwise too close to tell if one is within that margin. Signs are counted likewise. A percentage is null where the mean size is within the margin. Agreement between methods doesn't show that they're right.", "quantities": [{"quantity": "Hf 4f7/2 binding energy from the clean face's vacuum level, in eV", "methods_and_checks": ["Plane-wave PAW DFT in VASP 6.6.1, as the difference of total energies with and without a core hole, corrected on a surface for the hole's periodic images. Each functional takes the same structure, which r²SCAN+rVV10 in our DFT code relaxed, mostly from a learned potential's proposal. Each element's binding energies are tied to one measured line, so the functionals' agreement on their size shows little, and it's their changes between members that test them. The runs have a frozen core, and on our test molecules r²SCAN's 2p shifts of Al, Si, P and S were on average 6 to 7% larger than all-electron PySCF's, by up to 0.6 eV, and some metals' were off by as large a share or more. A small shift whose initial- and final-state parts nearly cancel can be off by a larger one. A member with unlike atoms of an element gives the sort that its note names. Unless the quantity names an element, that atom can be of another element from one member to the next, as the one that binds comes first. Outside metals each face has its own zero, its vacuum level, so a change of binding energy between faces includes that of their potentials, and spectra wouldn't show it as it stands. Members can differ in their site and coverage, and their own records have the known errors."], "members": [{"member": "bare bixbyite Y₂O₃(111)", "note": "4f7/2 of Hf in Cl3Hf, bonded to 3 Cl, and to 3 O of the surface; its sort is unchecked against measurements", "r²SCAN": 20.94, "HSE06": 20.93, "PBEsol": 20.57}, {"member": "hydroxylated bixbyite Y₂O₃(111), with 3.1 bridging OH per nm²", "note": "4f7/2 of Hf in Cl3Hf, bonded to 3 Cl, and to 3 O of the surface; its sort is unchecked against measurements", "r²SCAN": 20.24, "HSE06": 20.22, "PBEsol": 19.87}], "agreement": {"margin": 0.1, "all methods": {"on_each_member's_sign": {"agree": 2, "disagree": 0}, "on_each_pair's_order": {"agree": 1, "disagree": 0}}, "HSE06 against r²SCAN": {"on_each_member's_sign": {"agree": 2, "disagree": 0}, "on_each_pair's_order": {"agree": 1, "disagree": 0}, "mean_difference": -0.015, "mean_absolute_difference_as_percent_of_the_mean_size": 0.1, "mean_absolute_difference_in_changes_between_members_as_percent_of_their_mean_size": 1.4}, "PBEsol against r²SCAN": {"on_each_member's_sign": {"agree": 2, "disagree": 0}, "on_each_pair's_order": {"agree": 1, "disagree": 0}, "mean_difference": -0.37, "mean_absolute_difference_as_percent_of_the_mean_size": 1.8, "mean_absolute_difference_in_changes_between_members_as_percent_of_their_mean_size": 0.0}}}, {"quantity": "shift from free HfCl4's Hf bonded to 4 Cl, in eV", "methods_and_checks": ["Plane-wave PAW DFT in VASP 6.6.1, as the difference of total energies with and without a core hole, corrected on a surface for the hole's periodic images. Each functional takes the same structure, which r²SCAN+rVV10 in our DFT code relaxed, mostly from a learned potential's proposal. Each element's binding energies are tied to one measured line, so the functionals' agreement on their size shows little, and it's their changes between members that test them. The runs have a frozen core, and on our test molecules r²SCAN's 2p shifts of Al, Si, P and S were on average 6 to 7% larger than all-electron PySCF's, by up to 0.6 eV, and some metals' were off by as large a share or more. A small shift whose initial- and final-state parts nearly cancel can be off by a larger one. A member with unlike atoms of an element gives the sort that its note names. Unless the quantity names an element, that atom can be of another element from one member to the next, as the one that binds comes first. Outside metals each face has its own zero, its vacuum level, so a change of binding energy between faces includes that of their potentials, and spectra wouldn't show it as it stands. Members can differ in their site and coverage, and their own records have the known errors."], "members": [{"member": "bare bixbyite Y₂O₃(111)", "note": "4f7/2 of Hf in Cl3Hf, bonded to 3 Cl, and to 3 O of the surface; counted from free HfCl4's Hf bonded to 4 Cl; its sort is unchecked against measurements", "r²SCAN": -3.33, "HSE06": -3.33, "PBEsol": -3.32}, {"member": "hydroxylated bixbyite Y₂O₃(111), with 3.1 bridging OH per nm²", "note": "4f7/2 of Hf in Cl3Hf, bonded to 3 Cl, and to 3 O of the surface; counted from free HfCl4's Hf bonded to 4 Cl; its sort is unchecked against measurements", "r²SCAN": -4.03, "HSE06": -4.05, "PBEsol": -4.02}], "agreement": {"margin": 0.1, "all methods": {"on_each_member's_sign": {"agree": 2, "disagree": 0}, "on_each_pair's_order": {"agree": 1, "disagree": 0}}, "HSE06 against r²SCAN": {"on_each_member's_sign": {"agree": 2, "disagree": 0}, "on_each_pair's_order": {"agree": 1, "disagree": 0}, "mean_difference": -0.01, "mean_absolute_difference_as_percent_of_the_mean_size": 0.3, "mean_absolute_difference_in_changes_between_members_as_percent_of_their_mean_size": 2.9}, "PBEsol against r²SCAN": {"on_each_member's_sign": {"agree": 2, "disagree": 0}, "on_each_pair's_order": {"agree": 1, "disagree": 0}, "mean_difference": 0.01, "mean_absolute_difference_as_percent_of_the_mean_size": 0.3, "mean_absolute_difference_in_changes_between_members_as_percent_of_their_mean_size": 0.0}}}, {"quantity": "Cl 2p3/2 binding energy from the clean face's vacuum level, in eV", "methods_and_checks": ["Plane-wave PAW DFT in VASP 6.6.1, as the difference of total energies with and without a core hole, corrected on a surface for the hole's periodic images. Each functional takes the same structure, which r²SCAN+rVV10 in our DFT code relaxed, mostly from a learned potential's proposal. Each element's binding energies are tied to one measured line, so the functionals' agreement on their size shows little, and it's their changes between members that test them. The runs have a frozen core, and on our test molecules r²SCAN's 2p shifts of Al, Si, P and S were on average 6 to 7% larger than all-electron PySCF's, by up to 0.6 eV, and some metals' were off by as large a share or more. A small shift whose initial- and final-state parts nearly cancel can be off by a larger one. A member with unlike atoms of an element gives the sort that its note names. Unless the quantity names an element, that atom can be of another element from one member to the next, as the one that binds comes first. Outside metals each face has its own zero, its vacuum level, so a change of binding energy between faces includes that of their potentials, and spectra wouldn't show it as it stands. Members can differ in their site and coverage, and their own records have the known errors."], "members": [{"member": "bare bixbyite Y₂O₃(111)", "note": "2p3/2 of Cl, bonded to 3 Y of the surface; its sort is unchecked against measurements", "r²SCAN": 203.11, "HSE06": 203.08, "PBEsol": 203.16}, {"member": "hydroxylated bixbyite Y₂O₃(111), with 3.1 bridging OH per nm²", "note": "2p3/2 of Cl, bonded to 3 Y of the surface; its sort is unchecked against measurements", "r²SCAN": 202.03, "HSE06": 201.98, "PBEsol": 202.09}], "agreement": {"margin": 0.1, "all methods": {"on_each_member's_sign": {"agree": 2, "disagree": 0}, "on_each_pair's_order": {"agree": 1, "disagree": 0}}, "HSE06 against r²SCAN": {"on_each_member's_sign": {"agree": 2, "disagree": 0}, "on_each_pair's_order": {"agree": 1, "disagree": 0}, "mean_difference": -0.04, "mean_absolute_difference_as_percent_of_the_mean_size": 0.0, "mean_absolute_difference_in_changes_between_members_as_percent_of_their_mean_size": 1.9}, "PBEsol against r²SCAN": {"on_each_member's_sign": {"agree": 2, "disagree": 0}, "on_each_pair's_order": {"agree": 1, "disagree": 0}, "mean_difference": 0.055, "mean_absolute_difference_as_percent_of_the_mean_size": 0.0, "mean_absolute_difference_in_changes_between_members_as_percent_of_their_mean_size": 0.9}}}, {"quantity": "shift from free HfCl4's Cl bonded to Hf, in eV", "methods_and_checks": ["Plane-wave PAW DFT in VASP 6.6.1, as the difference of total energies with and without a core hole, corrected on a surface for the hole's periodic images. Each functional takes the same structure, which r²SCAN+rVV10 in our DFT code relaxed, mostly from a learned potential's proposal. Each element's binding energies are tied to one measured line, so the functionals' agreement on their size shows little, and it's their changes between members that test them. The runs have a frozen core, and on our test molecules r²SCAN's 2p shifts of Al, Si, P and S were on average 6 to 7% larger than all-electron PySCF's, by up to 0.6 eV, and some metals' were off by as large a share or more. A small shift whose initial- and final-state parts nearly cancel can be off by a larger one. A member with unlike atoms of an element gives the sort that its note names. Unless the quantity names an element, that atom can be of another element from one member to the next, as the one that binds comes first. Outside metals each face has its own zero, its vacuum level, so a change of binding energy between faces includes that of their potentials, and spectra wouldn't show it as it stands. Members can differ in their site and coverage, and their own records have the known errors."], "members": [{"member": "bare bixbyite Y₂O₃(111)", "note": "2p3/2 of Cl, bonded to 3 Y of the surface; counted from free HfCl4's Cl bonded to Hf; its sort is unchecked against measurements", "r²SCAN": -3.02, "HSE06": -3.07, "PBEsol": -2.98}, {"member": "hydroxylated bixbyite Y₂O₃(111), with 3.1 bridging OH per nm²", "note": "2p3/2 of Cl, bonded to 3 Y of the surface; counted from free HfCl4's Cl bonded to Hf; its sort is unchecked against measurements", "r²SCAN": -4.1, "HSE06": -4.17, "PBEsol": -4.04}], "agreement": {"margin": 0.1, "all methods": {"on_each_member's_sign": {"agree": 2, "disagree": 0}, "on_each_pair's_order": {"agree": 1, "disagree": 0}}, "HSE06 against r²SCAN": {"on_each_member's_sign": {"agree": 2, "disagree": 0}, "on_each_pair's_order": {"agree": 1, "disagree": 0}, "mean_difference": -0.06, "mean_absolute_difference_as_percent_of_the_mean_size": 1.7, "mean_absolute_difference_in_changes_between_members_as_percent_of_their_mean_size": 1.9}, "PBEsol against r²SCAN": {"on_each_member's_sign": {"agree": 2, "disagree": 0}, "on_each_pair's_order": {"agree": 1, "disagree": 0}, "mean_difference": 0.05, "mean_absolute_difference_as_percent_of_the_mean_size": 1.4, "mean_absolute_difference_in_changes_between_members_as_percent_of_their_mean_size": 1.9}}}, {"quantity": "shift from the substrate's own line, of a surface atom that the species has changed, in eV", "methods_and_checks": ["Plane-wave PAW DFT in VASP 6.6.1, as the difference of total energies with and without a core hole, corrected on a surface for the hole's periodic images. Each functional takes the same structure, which r²SCAN+rVV10 in our DFT code relaxed, mostly from a learned potential's proposal. Each element's binding energies are tied to one measured line, so the functionals' agreement on their size shows little, and it's their changes between members that test them. The runs have a frozen core, and on our test molecules r²SCAN's 2p shifts of Al, Si, P and S were on average 6 to 7% larger than all-electron PySCF's, by up to 0.6 eV, and some metals' were off by as large a share or more. A small shift whose initial- and final-state parts nearly cancel can be off by a larger one. A member with unlike atoms of an element gives the sort that its note names. Unless the quantity names an element, that atom can be of another element from one member to the next, as the one that binds comes first. Outside metals each face has its own zero, its vacuum level, so a change of binding energy between faces includes that of their potentials, and spectra wouldn't show it as it stands. Members can differ in their site and coverage, and their own records have the known errors."], "members": [{"member": "bare bixbyite Y₂O₃(111)", "note": "3d5/2 of surface Y bonded to 5 O, and to Cl of the species; the mean of 4 at 0.13 and 1 at 0.74 in r²SCAN; its sort is unchecked against measurements", "r²SCAN": 0.25, "HSE06": 0.27, "PBEsol": 0.19}, {"member": "hydroxylated bixbyite Y₂O₃(111), with 3.1 bridging OH per nm²", "note": "3d5/2 of surface Y bonded to 5 O, and to Cl of the species; its sort is unchecked against measurements", "r²SCAN": 0.14, "HSE06": 0.16, "PBEsol": 0.09}], "agreement": {"margin": 0.1, "all methods": {"on_each_member's_sign": {"agree": 1, "disagree": 0, "too_close_to_tell": 1}, "on_each_pair's_order": {"agree": 0, "disagree": 0, "too_close_to_tell": 1}}, "HSE06 against r²SCAN": {"on_each_member's_sign": {"agree": 2, "disagree": 0}, "on_each_pair's_order": {"agree": 1, "disagree": 0}, "mean_difference": 0.02, "mean_absolute_difference_as_percent_of_the_mean_size": 10.3, "mean_absolute_difference_in_changes_between_members_as_percent_of_their_mean_size": 0.0}, "PBEsol against r²SCAN": {"on_each_member's_sign": {"agree": 1, "disagree": 0, "too_close_to_tell": 1}, "on_each_pair's_order": {"agree": 0, "disagree": 0, "too_close_to_tell": 1}, "mean_difference": -0.055, "mean_absolute_difference_as_percent_of_the_mean_size": 28.2, "mean_absolute_difference_in_changes_between_members_as_percent_of_their_mean_size": 9.1}}}]}